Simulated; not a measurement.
{"formula": "RbEuF3", "space_group": "R-3c", "property": "relaxed structure and formation energy", "method": {"name": "r²SCAN", "program": "dft", "known_error": "On oxides and halides in our tests, it missed measured formation enthalpies by 0.07 eV per atom and volumes by 1% on average. Its competing phases and elements may have used any of our builds. Put on one zero, their energies agreed within 0.13 meV per atom in nine of ten, but about one magnetic run in fifty ended in another state."}, "notes": ["A learned potential took the relaxation's first steps, and DFT finished it. No distortion of lower symmetry was looked for, except any that an order of spins or orbitals brings, so the crystal may be unstable against one.", "The hull is built from a list of measured and predicted phases of these elements, in the same method. Most of those were relaxed by a learned potential and then loosely by DFT, which in a few left the potential's cell as it was.", "The formation energy is relative to bcc Rb, distorted bcc Eu (antiferromagnetic in r²SCAN) and F₂ molecules.", "r²SCAN can make the volume of a compound of divalent Eu 5% too small.", "r²SCAN can choose the wrong magnetic order in a metal."], "caution": "Some of these results are doubtful; see the notes after them.", "values": {"formation_energy_eV_per_atom": -3.551, "energy_above_hull_meV_per_atom": 51, "cohesive_energy_eV_per_atom": 4.66, "band_gap_eV": 0.0, "states_at_fermi_level_per_eV_per_atom": 0.26, "unenhanced_sommerfeld_coefficient_mJ_per_K2_per_mol_of_atoms": 0.62, "density_g_per_cm3": 4.78, "volume_Å3_per_atom": 20.44, "magnetic_order": "ferromagnetic", "kind_of_order_is_decided_in_this_method": false, "net_moment_μB_per_formula_unit": 6.99, "dimensions_of_bonding": 3, "is_polar": false, "nearest_neighbours_Å": {"Eu–F": 2.4, "Rb–F": 2.79}, "neighbours": {"Rb": "9 F (3 at 2.79 and 6 at 3.32 Å) [3 more F at 3.88 Å]", "Eu": "6 F at 2.40 Å [EuF₆ octahedron]", "F": "2 Eu at 2.40 Å (154° apart) and 3 Rb (1 at 2.79 and 2 at 3.32 Å)"}, "shortest_distances_of_other_pairs_Å": {"Rb–Eu": 3.97}, "lowest_mixture_of_other_formulas": [{"formula": "EuF2", "space_group": "Fm-3m", "share_of_atoms": 0.6, "formation_energy_eV_per_atom": -4.09, "structure_is_from": "the Materials Project"}, {"formula": "RbF", "space_group": "Fm-3m", "share_of_atoms": 0.4, "formation_energy_eV_per_atom": -2.87, "structure_is_from": "the Materials Project"}], "energy_above_that_mixture_meV_per_atom": 51}, "structure": {"cell": {"a": 6.679, "c": 15.878}, "sites": [["Rb", "6a", 0, 0, 0.25], ["Eu", "6b", 0, 0, 0], ["F", "18e", 0.4183, 0, 0.25]], "relaxed_in": "r²SCAN", "before_relaxation": {"source": "a calculated one, made by putting other elements into a structure from the Materials Project or the Crystallography Open Database and relaxing it with the learned potential PET-OMat", "space_group": "R-3c", "cell": {"a": 6.763, "c": 16.132}, "sites": [["Rb", "6a", 0, 0, 0.25], ["Eu", "6b", 0, 0, 0], ["F", "18e", 0.4233, 0, 0.25]]}}, "notes_on_the_results": {"notes": ["The states at the Fermi level are averaged over about 0.1 eV. Its bands overlap so little that this average may be what gives it most of them, so they and the Sommerfeld coefficient are only rough.", "Through its 6 F, Eu shares corners with 6 Eu (Eu–F–Eu 154°). That count leaves out Rb.", "Another structure of this formula, one built by analogy with a form of RbCaF₃, in space group Pm-3m, lies 28 meV per atom above the crystal.", "The magnetic order is undecided, since the lowest states are too close to rank with confidence.", "It has no gap, as the valence and conduction bands overlap, by at least 0.11 eV. r²SCAN puts europium's filled 4f states too high, which often closes a gap, and then makes its magnetic order unreliable. In that functional the crystal's electrons nearly fill whole bands, so the real one may well be a semiconductor."]}, "run_times": {"relaxation_and_ground_state": ["r²SCAN single point, 8 runs (10 atoms, spin-polarised): from 12 s to 24 s (both of those: 108 k-points, light settings) on 4 vCPUs (Intel Xeon), summing to 2.2 min.", "r²SCAN single point, 10 runs (spin-polarised): from 6 s (10 atoms, 448 k-points) to 59 s (20 atoms, 256 k-points) on 16 vCPUs, summing to 3.0 min.", "r²SCAN relaxation (10 atoms, 6×6×6 k-mesh, spin-polarised, 5 steps): 21 s on 16 vCPUs (Intel Xeon).", "r²SCAN single point with band energies, 4 runs (10 atoms, 8×8×8 k-mesh, spin-polarised): from 11 s (bands at 116 k-points) to 38 s (bands at 419 k-points) on 16 vCPUs, summing to 87 s.", "Together these used 86 vCPU-minutes."]}}